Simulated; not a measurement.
{"formula": "YNbO4", "space_group": "I4_1/a", "property": "Raman spectrum", "method": {"name": "harmonic modes at Γ, from force constants, Born charges and Raman tensors by perturbation theory in r²SCAN, with Placzek's formula for a powder's areas at 532 nm and 300 K, off resonance", "program": "Our DFT code, with our own scripts for the modes, their symmetries and their areas", "known_error": "In our tests on 40 insulators, half of 110 measured Raman lines were met within 1.4%, and nine in ten within 7%; the line of largest area was the one that is measured strongest in 8 of 10 crystals (whose spectra we took from memory), and no efficiency was set against a measured one."}, "notes": ["Strongest means of largest area. Widths aren't calculated, and a narrow line may stand taller.", "Only a few kinds of bond are examined in naming a mode's motion, so it may also stretch others.", "Wavevectors q are in the reciprocal axes of the conventional cell.", "The remaining notes are on the crystal's structure and ground state.", "A measured crystal that otherwise matches it is reported with a distortion to a lower symmetry, which the calculated one lacks.", "In a wide-gap oxide of Ti, V, Nb, Ta, Mo or W, the gap in r²SCAN is typically 0 to 15% below the measured edge of absorption, by our tests."], "caution": "Some of these results are doubtful; see the notes after them.", "values": {"lines_allowed_by_symmetry": 13, "strongest_line_cm-1": 801, "strongest_line_percent_of_area": 29, "strongest_line_efficiency_1e-9_per_cm_per_sr": 370, "total_efficiency_1e-9_per_cm_per_sr": 1300, "lines": [{"frequency_cm-1": 110, "symmetry": "Bg", "area_percent_of_strongest": 62, "kinetic_energy_and_motion": "Nb 65%, O 26%; shifts NbO₄ groups"}, {"frequency_cm-1": 153, "symmetry": "Eg", "area_percent_of_strongest": 3, "kinetic_energy_and_motion": "Y 53%, Nb 37%"}, {"frequency_cm-1": 202, "symmetry": "Eg", "area_percent_of_strongest": 9, "kinetic_energy_and_motion": "Y 44%, Nb 34%, O 22%"}, {"frequency_cm-1": 211, "symmetry": "Bg", "area_percent_of_strongest": 3, "kinetic_energy_and_motion": "Y 86%"}, {"frequency_cm-1": 239, "symmetry": "Ag", "area_percent_of_strongest": 33, "kinetic_energy_and_motion": "O 100%; turns NbO₄ groups"}, {"frequency_cm-1": 316, "symmetry": "Ag", "area_percent_of_strongest": 63, "kinetic_energy_and_motion": "O 100%; bends NbO₄ groups"}, {"frequency_cm-1": 344, "symmetry": "Bg", "area_percent_of_strongest": 41, "kinetic_energy_and_motion": "O 84%; bends NbO₄ groups"}, {"frequency_cm-1": 351, "symmetry": "Eg", "area_percent_of_strongest": 7, "kinetic_energy_and_motion": "O 86%; turns NbO₄ groups"}, {"frequency_cm-1": 430, "symmetry": "Eg", "area_percent_of_strongest": 15, "kinetic_energy_and_motion": "O 98%; bends NbO₄ groups"}, {"frequency_cm-1": 446, "symmetry": "Bg", "area_percent_of_strongest": 2, "kinetic_energy_and_motion": "O 98%; bends NbO₄ groups"}, {"frequency_cm-1": 692, "symmetry": "Eg", "area_percent_of_strongest": 1, "kinetic_energy_and_motion": "O 85%; stretches Nb–O antisymmetrically"}, {"frequency_cm-1": 722, "symmetry": "Bg", "area_percent_of_strongest": 3, "kinetic_energy_and_motion": "O 80%, Nb 19%; stretches Nb–O antisymmetrically"}, {"frequency_cm-1": 801, "symmetry": "Ag", "area_percent_of_strongest": 100, "kinetic_energy_and_motion": "O 100%; stretches Nb–O symmetrically"}], "optical_modes_by_where_symmetry_allows_them": {"Raman": "3Ag + 5Bg + 5Eg", "infrared": "4Au + 4Eu", "neither Raman nor infrared": "3Bu"}, "mean_electronic_permittivity": 4.42}, "structure": {"origin_choice": 2, "cell": {"a": 5.198, "c": 10.983}, "sites": [["Y", "4a", 0, 0.25, 0.125], ["Nb", "4b", 0, 0.25, 0.625], ["O", "16f", 0.1774, 0, 0.2853]], "relaxed_in": "r²SCAN", "starting_structure": "a calculated one from the Materials Project"}, "ground_state": {"method": "r²SCAN", "program": "our DFT code", "energy_above_hull_meV_per_atom": 0, "magnetic_order": "none"}, "repeats": [{"of": "the Raman spectrum", "report": ["The force constants were calculated again, by displacements in VASP with r²SCAN, on the first calculation's structure, with no atom relaxed again. The highest mode lies at 802 cm⁻¹. The line at 801 cm⁻¹ moves to 802. Both programs then gave strengths in PBEsol, VASP from the permittivity with the atoms moved along a mode, and VASP's is 1.01 times our DFT code's for the line at 802 cm⁻¹. With the new frequencies, the strongest line is then at 802 cm⁻¹, and has an efficiency of 374 × 10⁻⁹ per cm and steradian. VASP repeated the strength of one line alone, and any other line keeps the first calculation's, at its new frequency. Each line's motion is the first calculation's, so a different mixing of the modes of one symmetry would go unseen. A repeated strength is our DFT code's in r²SCAN, scaled by the two programs' ratio in PBEsol, so an error that our DFT code makes only in r²SCAN would go unseen.", "A value that rests on strengths which weren't repeated (here the scattering efficiency of all the Raman lines above 50 cm⁻¹, longitudinal ones aside; the share of the strongest Raman line in the spectrum's area) isn't checked by this."], "run_times": {"this_calculation": ["Our DFT code, PBEsol DFPT Raman tensors and χ⁽²⁾ with their ground state (12 atoms, 3×3×3 k-mesh, 4×4×4 k-mesh for the density and further k-points of its own for the field's response): 16 s on 16 vCPUs (AMD EPYC)."]}}], "notes_on_the_results": {"notes": ["In the vibration at 801 cm⁻¹, with the largest move of an atom taken as 0.1 Å, the first-order changes of length include +0.10 Å for Nb–O (1.87 Å long) and −0.06 to −0.05 Å for Y–O (2.34 to 2.37 Å long).", "Its harmonic spectrum, by frozen waves, leaves it unsettled whether any mode is imaginary. The lowest came out at 10i cm⁻¹ at q = (3/8, 1/8, 0)."]}, "run_times": {"this_property": ["Our DFT code, r²SCAN DFPT Γ-point phonons, permittivity and Born charges with their ground state (12 atoms, 75 k-points, further k-points of its own for the field's response): 14 s on 16 vCPUs (AMD EPYC).", "Our DFT code, r²SCAN DFPT Raman tensors and χ⁽²⁾ with their ground state (12 atoms, 3×3×3 k-mesh, 4×4×4 k-mesh for the density and further k-points of its own for the field's response): 21 s on 16 vCPUs (AMD EPYC).", "Together these used 9.3 vCPU-minutes."]}}